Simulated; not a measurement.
{"formula": "Fe5SiB2", "space_group": "I4/mcm", "property": "shifts of the vibrations at Γ with pressure", "method": {"name": "harmonic modes at Γ, from force constants by displacements in r²SCAN, in cells with 2% less and more volume, with the shape and atoms relaxed, in the same magnetic order", "program": "The DFT code, with our own scripts for the modes and their slopes", "known_error": "In our only test on a metal, Sb, the slope was nearly twice the measured one, while in 14 insulators without moments, half of 62 measured slopes, all under 10 cm⁻¹ per GPa, were met within 0.4."}, "notes": ["A Grüneisen parameter is −d ln ν/d ln V, and a slope is that times the frequency over the bulk modulus, both at zero pressure and 0 K.", "In our tests, two codes' Grüneisen parameters differed by up to 0.15 for lines above 170 cm⁻¹, and mostly by up to 0.4 for those from 90 to 150, and none under 90 was compared. For a line near 90 cm⁻¹ that pressure softens fast, they were −5.9 and −4.4.", "The k-points can move a metal's low modes far: in our tests a denser mesh raised one by half in one metal, and made a large imaginary one real in another.", "The remaining notes are on the crystal's structure and ground state.", "r²SCAN can give a metal moments that are too large, or that the real one lacks, and can choose the wrong order."], "caution": "Some of these results are doubtful; see the notes after them.", "structure": {"cell": {"a": 5.549, "c": 10.262}, "sites": [["Fe", "4c", 0, 0, 0], ["Fe", "16l", 0.1682, 0.6682, 0.1381], ["Si", "4a", 0, 0, 0.25], ["B", "8h", 0.3825, 0.8825, 0]], "relaxed_in": "r²SCAN", "starting_structure": "a calculated one from the Materials Project"}, "values": {"highest_mode_slope_cm-1_per_GPa": 2.4, "highest_mode_gruneisen_parameter": 0.77, "least_gruneisen_parameter_of_modes_from_50_cm-1": 0.77, "modes": [{"frequency_cm-1": 161, "symmetry": "Eg", "allowed_in": "Raman", "gruneisen_parameter": 1.7, "slope_cm-1_per_GPa": 1.3, "kinetic_energy_and_motion": "Fe 96%"}, {"frequency_cm-1": 162, "symmetry": "Eu", "allowed_in": "infrared", "gruneisen_parameter": 1.7, "slope_cm-1_per_GPa": 1.3, "kinetic_energy_and_motion": "Fe 94%"}, {"frequency_cm-1": 186, "symmetry": "B1u", "allowed_in": "neither Raman nor infrared", "gruneisen_parameter": 1.77, "slope_cm-1_per_GPa": 1.6, "kinetic_energy_and_motion": "Fe 97%"}, {"frequency_cm-1": 189, "symmetry": "A2u", "allowed_in": "infrared", "gruneisen_parameter": 1.63, "slope_cm-1_per_GPa": 1.5, "kinetic_energy_and_motion": "Fe 95%"}, {"frequency_cm-1": 193, "symmetry": "A1u", "allowed_in": "neither Raman nor infrared", "gruneisen_parameter": 1.75, "slope_cm-1_per_GPa": 1.6, "kinetic_energy_and_motion": "Fe 100%"}, {"frequency_cm-1": 196, "symmetry": "A1g", "allowed_in": "Raman", "gruneisen_parameter": 1.91, "slope_cm-1_per_GPa": 1.8, "kinetic_energy_and_motion": "Fe 99%"}, {"frequency_cm-1": 202, "symmetry": "Eg", "allowed_in": "Raman", "gruneisen_parameter": 1.21, "slope_cm-1_per_GPa": 1.2, "kinetic_energy_and_motion": "Fe 83%, Si 16%"}, {"frequency_cm-1": 205, "symmetry": "B1u", "allowed_in": "neither Raman nor infrared", "gruneisen_parameter": 1.53, "slope_cm-1_per_GPa": 1.5, "kinetic_energy_and_motion": "Fe 94%"}, {"frequency_cm-1": 210, "symmetry": "B2g", "allowed_in": "Raman", "gruneisen_parameter": 1.22, "slope_cm-1_per_GPa": 1.3, "kinetic_energy_and_motion": "Fe 100%"}, {"frequency_cm-1": 212, "symmetry": "A2g", "allowed_in": "neither Raman nor infrared", "gruneisen_parameter": 0.77, "slope_cm-1_per_GPa": 0.8, "kinetic_energy_and_motion": "Fe 74%, Si 26%"}, {"frequency_cm-1": 235, "symmetry": "B2u", "allowed_in": "neither Raman nor infrared", "gruneisen_parameter": 1.37, "slope_cm-1_per_GPa": 1.6, "kinetic_energy_and_motion": "Fe 100%"}, {"frequency_cm-1": 239, "symmetry": "Eu", "allowed_in": "infrared", "gruneisen_parameter": 1.3, "slope_cm-1_per_GPa": 1.5, "kinetic_energy_and_motion": "Fe 98%"}, {"frequency_cm-1": 243, "symmetry": "B1g", "allowed_in": "Raman", "gruneisen_parameter": 1.2, "slope_cm-1_per_GPa": 1.4, "kinetic_energy_and_motion": "Fe 99%"}, {"frequency_cm-1": 243, "symmetry": "A2u", "allowed_in": "infrared", "gruneisen_parameter": 1.3, "slope_cm-1_per_GPa": 1.6, "kinetic_energy_and_motion": "Fe 95%"}, {"frequency_cm-1": 244, "symmetry": "Eg", "allowed_in": "Raman", "gruneisen_parameter": 1.52, "slope_cm-1_per_GPa": 1.8, "kinetic_energy_and_motion": "Fe 99%"}, {"frequency_cm-1": 259, "symmetry": "Eu", "allowed_in": "infrared", "gruneisen_parameter": 1.09, "slope_cm-1_per_GPa": 1.4, "kinetic_energy_and_motion": "Fe 91%"}, {"frequency_cm-1": 274, "symmetry": "B2g", "allowed_in": "Raman", "gruneisen_parameter": 1.43, "slope_cm-1_per_GPa": 1.9, "kinetic_energy_and_motion": "Fe 98%"}, {"frequency_cm-1": 283, "symmetry": "Eu", "allowed_in": "infrared", "gruneisen_parameter": 1.47, "slope_cm-1_per_GPa": 2.0, "kinetic_energy_and_motion": "Fe 87%"}, {"frequency_cm-1": 284, "symmetry": "A1g", "allowed_in": "Raman", "gruneisen_parameter": 1.92, "slope_cm-1_per_GPa": 2.7, "kinetic_energy_and_motion": "Fe 99%"}, {"frequency_cm-1": 306, "symmetry": "A1u", "allowed_in": "neither Raman nor infrared", "gruneisen_parameter": 1.68, "slope_cm-1_per_GPa": 2.5, "kinetic_energy_and_motion": "Fe 100%"}, {"frequency_cm-1": 384, "symmetry": "A2u", "allowed_in": "infrared", "gruneisen_parameter": 1.68, "slope_cm-1_per_GPa": 3.1, "kinetic_energy_and_motion": "Si 88%"}, {"frequency_cm-1": 402, "symmetry": "A2g", "allowed_in": "neither Raman nor infrared", "gruneisen_parameter": 1.59, "slope_cm-1_per_GPa": 3.1, "kinetic_energy_and_motion": "Si 74%, Fe 25%"}, {"frequency_cm-1": 408, "symmetry": "Eg", "allowed_in": "Raman", "gruneisen_parameter": 1.61, "slope_cm-1_per_GPa": 3.2, "kinetic_energy_and_motion": "Si 79%, Fe 20%"}, {"frequency_cm-1": 424, "symmetry": "Eu", "allowed_in": "infrared", "gruneisen_parameter": 1.59, "slope_cm-1_per_GPa": 3.3, "kinetic_energy_and_motion": "Si 75%, Fe 25%"}, {"frequency_cm-1": 476, "symmetry": "Eu", "allowed_in": "infrared", "gruneisen_parameter": 1.53, "slope_cm-1_per_GPa": 3.5, "kinetic_energy_and_motion": "B 91%; shifts B₂ groups"}, {"frequency_cm-1": 494, "symmetry": "A2u", "allowed_in": "infrared", "gruneisen_parameter": 1.56, "slope_cm-1_per_GPa": 3.8, "kinetic_energy_and_motion": "B 85%; shifts B₂ groups"}, {"frequency_cm-1": 512, "symmetry": "Eg", "allowed_in": "Raman", "gruneisen_parameter": 1.21, "slope_cm-1_per_GPa": 3.0, "kinetic_energy_and_motion": "B 98%; turns B₂ groups"}, {"frequency_cm-1": 532, "symmetry": "B1u", "allowed_in": "neither Raman nor infrared", "gruneisen_parameter": 1.21, "slope_cm-1_per_GPa": 3.1, "kinetic_energy_and_motion": "B 92%; shifts B₂ groups"}, {"frequency_cm-1": 555, "symmetry": "B1g", "allowed_in": "Raman", "gruneisen_parameter": 1.57, "slope_cm-1_per_GPa": 4.2, "kinetic_energy_and_motion": "B 99%; turns B₂ groups"}, {"frequency_cm-1": 555, "symmetry": "A2g", "allowed_in": "neither Raman nor infrared", "gruneisen_parameter": 1.56, "slope_cm-1_per_GPa": 4.2, "kinetic_energy_and_motion": "B 99%; turns B₂ groups"}, {"frequency_cm-1": 577, "symmetry": "Eu", "allowed_in": "infrared", "gruneisen_parameter": 1.5, "slope_cm-1_per_GPa": 4.2, "kinetic_energy_and_motion": "B 89%; shifts B₂ groups"}, {"frequency_cm-1": 625, "symmetry": "B2g", "allowed_in": "Raman", "gruneisen_parameter": 0.89, "slope_cm-1_per_GPa": 2.7, "kinetic_energy_and_motion": "B 98%; stretches B–B"}, {"frequency_cm-1": 626, "symmetry": "A1g", "allowed_in": "Raman", "gruneisen_parameter": 0.77, "slope_cm-1_per_GPa": 2.4, "kinetic_energy_and_motion": "B 98%; stretches B–B"}], "bulk_modulus_GPa": 205, "percent_change_of_axes_for_1_percent_of_volume": {"a": 0.31, "c": 0.38}}, "ground_state": {"method": "r²SCAN", "program": "dft", "energy_above_hull_meV_per_atom": 0, "magnetic_order": "ferromagnetic"}, "notes_on_the_results": {"notes": ["If it's really a metal, free electrons largely hide the infrared lines.", "A separate calculation of its harmonic spectrum, by frozen waves, found no imaginary mode at its own wavevectors."]}, "run_times": {"this_property": ["r²SCAN relaxation in a fixed cell, 5 runs (16 atoms, 600 k-points, spin-polarised): from 11 s (1 step) to 32 s (4 steps) on 16 vCPUs (AMD EPYC), summing to 1.9 min.", "r²SCAN finite-difference Γ-point phonons with their ground state, 3 runs (16 atoms, 600 k-points, spin-polarised): 8.4 to 14 min each on 16 vCPUs (AMD EPYC), summing to 34 min.", "Together these used 9.5 vCPU-hours."]}}